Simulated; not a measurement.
{"formula": "Tl2FeSbF6", "space_group": "P2_1/m", "property": "Bader charges", "method": {"name": "r²SCAN+U+rVV10 (U = 2.5 eV on Fe), with Bader's analysis of the density", "program": "our DFT code", "known_error": "In our tests on over 100 crystals, our DFT code's and VASP's mean charges of an element differed by 0.01 e in the median, and by about 0.3 e at most, in perchlorates, where our DFT code's match a calculation with all the electrons."}, "notes": ["A Bader charge is not an oxidation state: in a salt it's usually smaller, and in an alloy it also counts how the atoms share the space.", "Our own script averages the atoms' charges, and gives any maximum of the density on a bond between two like atoms of a non-metal or metalloid to those atoms.", "The values leave out spin–orbit coupling.", "The remaining notes are on the crystal's structure and ground state.", "In our tests on five chlorides and bromides, the gap in r²SCAN with a U was up to 1.5 eV too narrow. We have tested no fluoride, whose gap may be several eV too narrow.", "r²SCAN+U+rVV10 can choose the wrong magnetic order, or give one to a crystal that really has none.", "With a U, an order of the d orbitals can distort a crystal far more than it really does."], "values": {"mean_charges_e": {"Tl": 0.84, "Fe": 1.6, "Sb": 1.56, "F": -0.81}, "mean_basin_volumes_Å3": {"Tl": 28.1, "Fe": 9.5, "Sb": 22.7, "F": 14.1}}, "structure": {"cell": {"a": 5.61, "b": 10.141, "c": 6.086, "beta": 90.16}, "sites": [["Tl", "4f", 0.2406, 0.0023, 0.2526], ["Fe", "2e", 0.7321, 0.25, 0.314], ["Sb", "2e", 0.2299, 0.25, 0.8085], ["F", "2e", 0.0631, 0.25, 0.4815], ["F", "2e", 0.4188, 0.25, 0.123], ["F", "2e", 0.5668, 0.25, 0.6368], ["F", "2e", 0.9065, 0.25, 0.0121], ["F", "4f", 0.2889, 0.5561, 0.6637]], "relaxed_in": "r²SCAN+U+rVV10 (U = 2.5 eV on Fe)", "starting_structure": "a calculated one from the Alexandria database"}, "ground_state": {"method": "r²SCAN+U+rVV10", "program": "our DFT code", "energy_above_hull_meV_per_atom": 179, "magnetic_order": "antiferromagnetic"}, "notes_on_the_results": {"notes": ["The remaining notes are on the crystal's structure and ground state.", "The crystal's relaxation began in space group Pmmn with 20 atoms in the primitive cell, and didn't keep that symmetry."]}, "run_times": {"this_property": ["Our DFT code, r²SCAN+U+rVV10 single point with Bader charges (40 atoms, 60 k-points, spin-polarised): 5.0 min on 16 vCPUs (Intel Xeon)."]}}